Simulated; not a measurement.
{"formula": "La2Hf2O7", "space_group": "Fd-3m", "property": "point defect", "of": {"defect": "Mg on La's site"}, "method": {"name": "r²SCAN supercell at one k-point, searched from several starting structures in PBEsol, corrected for its size, and set against HSE06's band edges", "program": "VASP 6.6.1, with our DFT code for the band edges and the permittivity, and pydefect 0.10.1 for the correction", "known_error": "Twenty-four acceptors' levels were 0.26 eV from measured ones on average, and mostly too deep, and localised holes were up to 0.8 eV too deep; formation energies were 0.5 eV off for Schottky and Frenkel pairs, nearly all in halides, and a like calculation of neutral oxygen vacancies was 0.8 eV off."}, "notes": ["Charges from +1 to −1 were calculated, in a supercell of 88 atoms whose images lie 10.8 Å apart. There, at one mean-value k-point, away from Γ, VASP relaxed eight defect structures with PBEsol, and then, with r²SCAN, the best at each charge that the defect held. A relaxation stops, often at its first step in the second functional, once it is predicted to gain under 4 meV more in the first or 8 meV in the second, and that gain is counted. One that runs out of steps may have up to 50 meV left. The size correction (after Kumagai and Oba) uses a static permittivity of 27.", "The remaining notes are on the crystal's structure and ground state.", "The gap in r²SCAN is typically 20 to 30% too narrow, by our tests."], "caution": "Some of these results are doubtful; see the notes after them.", "structure": {"origin_choice": 2, "cell": {"a": 10.773}, "sites": [["La", "16c", 0, 0, 0], ["Hf", "16d", 0.5, 0.5, 0.5], ["O", "8a", 0.125, 0.125, 0.125], ["O", "48f", 0.42, 0.125, 0.125]], "relaxed_in": "r²SCAN", "starting_structure": "a calculated one from the Materials Project"}, "values": {"host_band_gap_eV": 5.98, "stable_charges": [1, 0, -1], "transition_levels": [{"charges": "+1/0", "above_valence_band_eV": null, "below_conduction_band_eV": null}, {"charges": "0/-1", "above_valence_band_eV": 0.88, "below_conduction_band_eV": 5.11, "kind": "hole localised at the defect"}], "formation_energy_with_fermi_level_at_valence_band_top_eV": {"+1": 1.86, "0": 2.18, "-1": 3.06}, "formation_energy_with_fermi_level_in_mid_gap_eV": 0.07, "growth_for_these_energies": {"favours_the_defect": "most", "chemical_potentials_from_elements_at_0_K_eV": {"Mg": -4.85, "La": -8.11}, "in_equilibrium_with": ["O₂ gas at 1000 K and 1 bar", "solid HfO₂ from the Materials Project", "solid MgO from the Materials Project"]}, "unpaired_electrons": {"+1": 0, "0": 1, "-1": 0}, "capture_of_a_carrier": {"charge_before": 0, "captures": "electron", "zero_phonon_line_eV": 5.1, "relaxation_energy_eV": 1.29, "mean_phonon_energy_meV": 46, "huang_rhys_factor": 27.9, "classical_barrier_to_nonradiative_capture_eV": 2.83, "emission_peak_if_radiative_eV": 3.82, "emission_width_at_300_K_eV": 0.68}}, "ground_state": {"method": "r²SCAN", "program": "our DFT code", "energy_above_hull_meV_per_atom": 0, "magnetic_order": "none"}, "notes_on_the_results": {"notes": ["Aligned by the mean electrostatic potential, HSE06's valence-band top lies 0.73 eV below r²SCAN's, and its conduction-band bottom 0.39 eV above r²SCAN's, whose gap is 4.86 eV with the supercell's settings. These values leave out spin–orbit coupling, which narrows the ground state's gap by 0.06 eV. Unless it is said below, a deep level stays put while those edges move, so its depth changes by that edge's shift.", "The level (+1/0) isn't settled, since if the localised hole comes out too deep, it comes out too near the valence band. The crossing (+1/−1) doesn't depend on that, and lies 0.60 eV above the valence-band top. At the level (0/−1) the hole is localised on a single O (one with 2 Hf and 1 La neighbours). Its energy is taken from the orbital that it empties, in the distorted cell with that orbital filled, since r²SCAN would spread it out, and moves with the valence-band top from r²SCAN to HSE06.", "At a charge of −1, it has 4 O at 2.06 to 2.09 Å, where La had 8 O at 2.33 to 2.64 Å (of which 4 O are now 2.85 to 3.55 Å away), and lies 0.7 Å off the site. At a charge of +1, it has 6 O at 2.01 to 2.56 Å, where La had 8 O at 2.33 to 2.64 Å (of which 2 O are now 3.56 to 3.69 Å away), and lies 0.7 Å off the site, and one O atom has moved 2.1 Å off its site. At a charge of 0 the defect has the localised hole. 75% of its orbital is on one O. The O's 2 bonds to Hf, of 2.05 Å, lengthen by 0.12 Å, and its bond to La, of 2.45 Å, lengthens by 0.25 Å.", "At a charge of 0 the defect can capture an electron from the conduction-band bottom, which frees 5.10 eV. The atoms then move, by 4.0 amu^½ Å in mass-weighted distance, and give 1.29 eV to phonons, so the emission peaks at 3.82 eV. Of that relaxation, 0.36 eV is the correction for the cell's size, mostly for the ions' polarisation beyond it. The motion and its forces are only those within the cell. By the forces that set off that motion, the phonons' mean energy is 46 meV, and so the Huang–Rhys factor is 28. That makes the band 0.57 eV wide at half its height in the cold, and 0.68 eV at 300 K. The two states' parabolas cross 2.8 eV up, which is the classical barrier to capture without light. Any error in HSE06's gap passes into these energies. Stiff modes rule the phonons' mean energy, so the Huang–Rhys factor is a lower bound. The electron is taken from its band's edge, though by this method it first traps itself in this crystal, by perhaps 0.65 eV, which would lower the zero-phonon line by as much. In our tests in GaN, this method's emission peaks were 0.15 to 0.9 eV too low.", "Much of the conduction-band bottom lies on La, whose 4f levels r²SCAN misplaces, so the defect's levels are less sure than usual.", "By this method a hole also traps itself in the perfect crystal, by 0.57 eV, so no more than the rest of its depth binds it to the defect.", "These numbers aren't settled, and are only for information. Counted from the valence-band top, the runs put the level (+1/0) at 0.32 eV.", "O₂ is taken as no richer than at 1000 K and 1 bar, and all else is at 0 K. With the Fermi level less than 2.92 eV below the conduction-band bottom its energy is below zero, so it would form until it had pushed the Fermi level back.", "The charge 0 is stable by only 0.28 eV, which is within this method's error, so it may not be stable at all. Places off the site weren't searched at a charge of −1, and so small an ion may lie lower at one. This Mg has no valence electron left to give once the defect's charge is −1, so at +1 the further holes are on the host's atoms, some of which may have formed a new bond. Only the nearest neighbours are listed, so longer bonds may be left out. HSE06 often makes so wide a gap too narrow, by a few tenths of an eV or, in the widest, by over 2 eV, so levels may lie further from one edge or both than is given, and one just inside the true gap may be missed. The edges' error also passes into the formation energies of charged states, and of those with a shallow or localised carrier.", "The remaining notes are on the crystal's structure and ground state.", "Learned potentials relaxed some other structures of this formula and put them higher, and DFT didn't calculate them, so one may still be lower."]}, "run_times": {"this_property": ["Our DFT code, HSE06 single point with band energies (22 atoms, 16 k-points, bands at 1 k-point): 55 s on 16 vCPUs (AMD EPYC).", "Our DFT code, r²SCAN single point with band energies (22 atoms, 4×4×4 k-mesh, bands at 4 k-points): 9 s on 4 vCPUs (AMD EPYC).", "Our DFT code, r²SCAN DFPT Γ-point phonons, permittivity and Born charges with their ground state (22 atoms, 3×3×3 k-mesh, further k-points of its own for the field's response): 45 s on 16 vCPUs (AMD EPYC).", "pydefect, finite-size charge corrections, 12 runs: 2 to 6 s each on 4 vCPUs, summing to 39 s.", "Its runs, timed or not, include those on the perfect crystal, and any on an element, but not those behind its hull of competing phases."]}}